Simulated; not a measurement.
{"formula": "LaCoAl", "space_group": "Pbcm", "property": "magnetic ground state among collinear orders", "method": {"name": "r²SCAN", "program": "dft", "known_error": "On metals of V to Ni other than oxides and halides in our tests, it told rightly whether a magnet has a net moment or is an antiferromagnet in 82 of 96, made strong magnets' net moments 14% too large on average, and gave moments to 13 of 22 that have no magnetic order. Its competing phases and elements may have used any of our builds. Put on one zero, their energies agreed within 0.13 meV per atom in nine of ten, but about one magnetic run in fifty ended in another state."}, "notes": ["The moments are spins alone, and a site's is that within a sphere whose radius is about 0.4 of its atom's shortest bond.", "r²SCAN puts the magnetic metals Cr, Fe and Co too low in energy beside many of their compounds, so one that has been made can seem unstable, most of all where that element is among its competing phases.", "Plain r²SCAN's moments in the antiferromagnetic metals that we tested were about right where the measured ones are large, but 1 to 2 μB too high where those are about 2 μB or less. Plain r²SCAN also gives moments, small or large, to many metals that have no magnetic order."], "caution": "Some of these results are doubtful; see the notes after them.", "structure": {"cell": {"a": 5.738, "b": 7.676, "c": 5.444}, "sites": [["La", "4d", 0.1478, 0.0889, 0.25], ["Co", "4d", 0.3637, 0.4791, 0.25], ["Al", "4c", 0.5982, 0.25, 0]], "relaxed_in": "r²SCAN", "starting_structure": "a calculated one from the Alexandria database"}, "values": {"magnetic_order": "antiferromagnetic", "kind_of_order_is_decided_in_this_method": true, "net_moment_μB_per_formula_unit": 0.0, "site_moments_μB": {"Co": [0.98, -0.98]}, "list_of_orders": [{"order": "the ground state's order (spins opposed in half of the Co–Co pairs at 3.14 Å, all at 4.15 Å, all at 5.64 Å and none at 5.67 Å)", "energy_meV_per_magnetic_atom": -14.0}, {"order": "spins opposed in half of the Co–Co pairs at 3.14 Å, all at 4.15 Å, none at 5.64 Å and all at 5.67 Å (0.7 μB on Co)", "energy_meV_per_magnetic_atom": -7.5}, {"order": "spins opposed in half of the Co–Co pairs at 3.14 Å, half at 4.15 Å, half at 5.64 Å and none at 5.67 Å (0.7 μB on Co)", "energy_meV_per_magnetic_atom": -6.0}, {"order": "spins opposed in half of the Co–Co pairs at 3.14 Å, half at 4.15 Å, half at 5.64 Å and all at 5.67 Å (0.6 μB on Co)", "energy_meV_per_magnetic_atom": -4.5}, {"order": "no moments", "energy_meV_per_magnetic_atom": 0}]}, "ground_state": {"method": "r²SCAN", "program": "dft", "energy_above_hull_meV_per_atom": 107}, "notes_on_the_results": {"notes": ["By their coarse meshes of k-points, the list's energies can be several meV off.", "Another structure of this formula, one built by analogy with a form of CeCoAl, in space group C2/m, lies 55 meV per atom below the crystal.", "Spins are opposed in half of the Co–Co pairs at 3.16 Å and in all at 4.14 Å.", "This is the lowest state found from 17 collinear starts. The list's distances and energies, per Co, are from rougher runs with fewer k-points, on the structure relaxed from parallel spins. With the two compared states relaxed and with the full k-points, this state lies 19.3 meV per Co below the state without moments. The list leaves out further states, from −3.4 up.", "In its magnetic order, a distortion shifts atoms by up to 0.01 Å, which is averaged out in the structure that is given."]}}